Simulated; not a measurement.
{"formula": "SrSbF5", "space_group": "Pbcm", "property": "Seebeck coefficient against doping and temperature", "of": {"carriers": "holes"}, "method": {"name": "Boltzmann equation at a constant relaxation time, on HSE06's bands with spin–orbit coupling, as our own script fitted them to its levels and r²SCAN's", "program": "The DFT code and BoltzTraP2 26.3.1", "known_error": "In our only tests with gaps over 1 eV in r²SCAN, on three oxides and TiCoSb, whose gaps reach 2.2 eV, it fell short of all 14 measured coefficients, typically by a third. Our checks add no k-points between the lines that a note describes, so a value can occasionally be off by several times what they show, above all where many bands cross near an edge, as in a supercell."}, "notes": ["Each mass is that of one parabolic band with as many holes and the same conductivity or Seebeck coefficient.", "The values without an axis are for grains of all orientations side by side.", "While one sign of carrier conducts, the coefficient depends on how the relaxation time changes with energy, and not on its length. The second set of values has scattering in proportion to the density of states, which in doped crystals missed measurements by more, nearly always falling short, and sometimes had the wrong sign.", "Doping only moves the Fermi level in the static crystal's bands, which is crude at 10²¹ per cm³. Phonon drag and polarons are left out, and whether the crystal can be so doped or so heated isn't calculated.", "The remaining notes are on the crystal's structure and ground state.", "The gap of a halide in r²SCAN is typically 25 to 35% too narrow, by our tests."], "caution": "Some of these results are doubtful; see the notes after them.", "structure": {"cell": {"a": 4.403, "b": 8.801, "c": 11.179}, "sites": [["Sr", "4c", 0.013, 0.25, 0], ["Sb", "4d", 0.3922, 0.0541, 0.25], ["F", "4d", 0.0764, 0.2146, 0.25], ["F", "8e", 0.0897, 0.5117, 0.6129], ["F", "8e", 0.4743, 0.703, 0.1119]], "relaxed_in": "r²SCAN", "starting_structure": "a measured one from the Crystallography Open Database"}, "values": {"net_doping_per_cm3": [1e+18, 1e+19, 1e+20, 1e+21], "seebeck_coefficient_microvolt_per_K": {"300 K": [643, 445, 251, 84], "600 K": [730, 532, 335, 152], "900 K": [785, 587, 389, 200]}, "seebeck_coefficient_with_scattering_by_density_of_states_microvolt_per_K": {"300 K": [595, 397, 204, 36], "600 K": [674, 476, 279, 93], "900 K": [737, 538, 341, 158]}, "seebeck_coefficient_by_axis_microvolt_per_K": {"a": {"300 K": [652, 454, 260, 95], "600 K": [749, 551, 354, 173], "900 K": [804, 606, 409, 219]}, "b": {"300 K": [640, 442, 248, 80], "600 K": [729, 531, 334, 153], "900 K": [788, 590, 392, 205]}, "c": {"300 K": [640, 442, 248, null], "600 K": [720, 522, 325, null], "900 K": [770, 572, 374, 184]}}, "conductivity_over_relaxation_time_1e18_per_ohm_m_s": {"300 K": [0.0087, 0.087, 0.86, 7.3], "600 K": [0.0067, 0.067, 0.66, 5.6], "900 K": [0.0051, 0.051, 0.5, 4.5]}, "conductivity_over_relaxation_time_by_axis_1e18_per_ohm_m_s": {"a": {"300 K": [0.0066, 0.066, 0.66, 6.1], "600 K": [0.0057, 0.057, 0.56, 5.1], "900 K": [0.0047, 0.047, 0.47, 4.4]}, "b": {"300 K": [0.006, 0.06, 0.59, 4.9], "600 K": [0.0045, 0.045, 0.45, 3.7], "900 K": [0.0035, 0.035, 0.34, 3.1]}, "c": {"300 K": [0.013, 0.13, 1.3, 11], "600 K": [0.0098, 0.098, 0.96, null], "900 K": [0.0071, 0.071, 0.69, 6.0]}}, "fermi_level_below_the_valence_band_top_eV": {"300 K": [-0.13, -0.07, -0.01, 0.1], "600 K": [-0.32, -0.2, -0.08, 0.06], "900 K": [-0.54, -0.36, -0.18, 0.01]}, "conductivity_mass_in_electron_masses": {"300 K": [3.3, 3.3, 3.3, 3.9], "600 K": [4.2, 4.2, 4.3, 5.0], "900 K": [5.5, 5.5, 5.6, 6.3]}, "seebeck_mass_in_electron_masses": {"300 K": [3.2, 3.2, 3.2, 2.9], "600 K": [3.1, 3.1, 3.1, 3.1], "900 K": [3.2, 3.2, 3.2, 3.2]}, "highest_power_factor_over_relaxation_time_1e10_W_per_m_K2_s": {"300 K": 6.8, "600 K": 13, "900 K": 18}, "doping_at_that_power_factor_per_cm3": {"300 K": 3e+20, "600 K": 8e+20, "900 K": 1e+21}, "seebeck_coefficient_at_that_power_factor_microvolt_per_K": {"300 K": 155, "600 K": 171, "900 K": 200}, "gap_of_these_bands_eV": 6.15}, "ground_state": {"method": "r²SCAN", "program": "dft", "energy_above_hull_meV_per_atom": 0, "magnetic_order": "none"}, "notes_on_the_results": {"notes": ["The bands are r²SCAN's, corrected by a fit to HSE06's own levels at 36 k-points. Near the edges the fit misses a point that is left out of it by about 1 meV, on average.", "The bands have a gap of 6.15 eV, against a gap of 5.28 eV in r²SCAN with spin–orbit coupling.", "Within 0.3 eV of their top, the valence bands have maxima at the zone-boundary point k = (0.5, 0, 0) (one valley) and at the zone-boundary point k = (0.5, 0.5, 0.5) (one valley, shared by 2 bands, 0.19 eV lower). Here k is in the reciprocal axes of the conventional cell. Valleys with a barrier of under 15 meV between them count as one. Where two bands cross, the interpolation can make the crossing look like a valley.", "The sums count the calculated bands' states within 1.2 eV of the band edges, with BoltzTraP2's limit on the Fermi function's argument (fd._FD_XMAX) set to 60. For the second set, our script finds the mean squared velocity at each energy in bins of 0.005 meV, on up to eight randomly shifted k-meshes.", "BoltzTraP2 interpolated the bands from 279 k-points that symmetry leaves distinct, and misses further points near the edges by about 1 meV. The crystal's lattice planes lie up to 11.2 Å apart, so each k-point near a band edge was put on a line of 12 across the zone, at right angles to those planes. As a check, the sums were repeated with lines of half as many, and with a Fourier series that is smoother from one line to the next, each time with other random shifts. That changes the given tables of Seebeck coefficients and conductivities by 5% or less, with a coefficient's size taken as at least 86 μV/K and at most 500. Any that it changes by over 5%, or doesn't give, is null, as is an axis's coefficient wherever its conductivity is. So is any mass or power factor that rests on one, or itself changes by over 10%, or whose best doping isn't settled.", "The highest power factor is sought among the dopings of 10¹⁷ to 10²¹ per cm³ that give the coefficient the carriers' own sign, and leave the Fermi level within 0.5 eV of the gap. At 900 K it is still rising at one of those limits.", "The remaining notes are on the crystal's structure and ground state.", "Learned potentials relaxed some other structures of this formula and put them higher, and DFT didn't calculate them, so one may still be lower."]}, "run_times": {"this_property": ["r²SCAN+SOC single point with band energies, 6 runs (28 atoms, 24 k-points): from 19 s (bands at 6 k-points) to 60 s (bands at 45 k-points) on 16 vCPUs (AMD EPYC), summing to 4.0 min.", "Gaussian-process model of a hybrid's correction to the bands, 3 runs: 1 s each on 4 vCPUs (AMD EPYC), summing to 3 s.", "HSE06+SOC single point with band energies, 4 runs (28 atoms, 8 k-points, light settings): from 83 s (bands at 6 k-points) to 1.9 min (bands at 9 k-points) on 32 vCPUs (AMD EPYC), summing to 6.3 min.", "r²SCAN+SOC single point with band energies, 3 runs (28 atoms, 24 k-points): from 2.7 min to 4.2 min (both of those: bands at 60 k-points) on 16 vCPUs (Intel Xeon), summing to 9.9 min.", "BoltzTraP2, band interpolation and Boltzmann transport, 3 runs (28 atoms, 10 bands): from 15 s (153 irreducible k-points) to 18 s (279 irreducible k-points) on 4 vCPUs (AMD EPYC), summing to 51 s.", "BoltzTraP2, band interpolation and search for valleys (28 atoms, 10 bands, 104 irreducible k-points): 3 s on 4 vCPUs (AMD EPYC).", "Together these used 7.1 vCPU-hours."]}}